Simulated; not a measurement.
{"formula": "Cr3FeAs4", "space_group": "P2/m", "property": "electric field gradients and quadrupole couplings", "method": {"name": "r²SCAN", "program": "dft", "known_error": "In our tests on 74 crystals, none a known magnet or with a U, 83 quadrupole couplings lay typically 10% from the measured ones, but small ones can be far off, and in four salts with nearly degenerate d orbitals Fe's Mössbauer splittings were mostly 1.6 to 3 times too large."}, "notes": ["The gradients are for atoms at rest. Vzz is the tensor's principal value of largest size. A coupling is the size of eQVzz/h, for the isotope's tabulated quadrupole moment Q (Stone, IAEA, INDC(NDS)-0833, 2021). A site's number counts its element's sites in the structure's order.", "The gradients are those of the magnetic state, whose order, uneven filling of the orbitals or slight distortion can give a site a gradient or an asymmetry that the structure's symmetry forbids. Where it makes a site's atoms differ, the largest is given. An NQR line leaves out the hyperfine field of that order, which would split it.", "The remaining notes are on the crystal's structure and ground state.", "r²SCAN puts the magnetic metals Cr, Fe and Co too low in energy beside many of their compounds, so one that has been made can seem unstable, most of all where that element is among its competing phases.", "r²SCAN can give a metal moments that are too large, or that the real one lacks, and can choose the wrong order.", "r²SCAN's large moments on Cr made several metals' volumes over 5% too large in our tests."], "caution": "Some of these results are doubtful; see the notes after them.", "values": {"sites": {"Cr1": {"Vzz_1e21_V_per_m2": -1.29, "asymmetry": 0.53, "isotope": "53Cr", "quadrupole_coupling_size_MHz": 4.67, "highest_NQR_line_MHz": 2.44}, "Cr2": {"Vzz_1e21_V_per_m2": -0.86, "asymmetry": 0.42, "isotope": "53Cr", "quadrupole_coupling_size_MHz": 3.11, "highest_NQR_line_MHz": 1.6}, "Cr3": {"Vzz_1e21_V_per_m2": -1.93, "asymmetry": 0.48, "isotope": "53Cr", "quadrupole_coupling_size_MHz": 7.01, "highest_NQR_line_MHz": 3.64}, "Fe": {"Vzz_1e21_V_per_m2": -12.3, "asymmetry": 0.46}, "As1": {"Vzz_1e21_V_per_m2": -4.33, "asymmetry": 0.79, "Vzz_axis": "towards a neighbouring Cr", "isotope": "75As", "quadrupole_coupling_size_MHz": 32.6, "highest_NQR_line_MHz": 17.9}, "As2": {"Vzz_1e21_V_per_m2": 3.69, "asymmetry": 0.13, "Vzz_axis": "at 31° to its shortest bond (to Fe)", "isotope": "75As", "quadrupole_coupling_size_MHz": 27.8, "highest_NQR_line_MHz": 13.9}}}, "structure": {"cell": {"a": 5.51, "b": 3.712, "c": 6.507, "beta": 90.12}, "sites": [["Cr", "1a", 0, 0, 0], ["Cr", "1d", 0.5, 0, 0], ["Cr", "1f", 0, 0.5, 0.5], ["Fe", "1h", 0.5, 0.5, 0.5], ["As", "2m", 0.2541, 0, 0.6685], ["As", "2n", 0.2527, 0.5, 0.1685]], "relaxed_in": "r²SCAN", "starting_structure": "a calculated one from the Materials Project"}, "ground_state": {"method": "r²SCAN", "program": "dft", "energy_above_hull_meV_per_atom": 33, "magnetic_order": "ferrimagnetic"}, "notes_on_the_results": {"notes": ["By Löwdin's projections, As1's p orbital along the axis of Vzz holds 1.32 electrons, and the two across it 1.29 each on average; As2's p orbital along the axis of Vzz holds 1.27 electrons, and the two across it 1.30 each on average. These counts move charge from anions to cations, so they compare only between sites with like neighbours, and to about 0.03 electron. In our tests an imbalance of under 0.2 electron followed the gradient poorly.", "At Cr1, Cr2, Cr3 and Fe, a coarser mesh of k-points may change the gradient by up to a quarter, or by 0.04 × 10²¹ V/m² where it is small.", "The remaining notes are on the crystal's structure and ground state.", "The crystal's relaxation began in space group Pm with 8 atoms in the primitive cell, and ended within 0.03 Å of the higher symmetry of space group P2/m."]}, "run_times": {"this_property": ["r²SCAN single point with electric field gradients, 2 runs (8 atoms, spin-polarised): 2.7 min (1,344 k-points) and 3.9 min (2,880 k-points) on 16 vCPUs (AMD EPYC).", "r²SCAN single point (8 atoms, 640 k-points, spin-polarised): 97 s on 16 vCPUs (AMD EPYC).", "Together these used 2.2 vCPU-hours."]}}